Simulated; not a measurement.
{"series": "Se in place of Sb at the dislocations of GaSb", "what_changes": "the dislocation", "about": "These values are gathered from the members' own records, and the series may have further members that aren't given here. A pair of members is compared in the methods that have both. The methods disagree on it if two put it in opposite orders, each by more than any stated margin, and it's otherwise too close to tell if one is within that margin. Signs are counted likewise. A percentage is null where the mean size is within the margin. Agreement between methods doesn't show that they're right.", "quantities": [{"quantity": "the binding energy at the best place found, with the Fermi level at mid-gap unless a note says otherwise, in eV (positive for attraction)", "methods_and_checks": ["Plane-wave PAW DFT, on periodic arrays of dislocations 1 to 4 nm apart. r²SCAN relaxed the structures, and the other methods are single points. This kind of calculation missed its small check against measurements. In Si, r²SCAN binds neutral O 44% and neutral B 90% more strongly than measured, and neutral Au 53% more weakly, though measurements average over sites. A weaker check of sites, mostly against images of nitride alloys, passed with 9 of 10: in eight cases in GaN, AlN and diamond (four from one experiment) r²SCAN puts the solute on the observed side of the core, as its size alone would, and in GaN it picks the dislocation that gathers more Al, but not the one that gathers more Mg. Binding energies in other hosts, and the charge levels, are unchecked."], "members": [{"member": "90° Shockley partial (Ga core; double period)", "note": "Its charge is +1 at the core and +1 in the perfect crystal. Its record lists doubts.", "r²SCAN": 0.55, "HSE06": 0.57, "dielectric-dependent r²SCAN hybrid": 0.57}, {"member": "90° Shockley partial (Sb core; double period)", "note": "Its charge is −1 at the core and +1 in the perfect crystal. In r²SCAN the clean cell would itself take up charge at that Fermi level, so the neutral line isn't the true reference there. Its record lists other doubts.", "r²SCAN": 0.9, "HSE06": 0.86, "dielectric-dependent r²SCAN hybrid": 0.94}, {"member": "30° Shockley partial (Ga core)", "note": "Its charge is +1 at the core and +1 in the perfect crystal. Its record lists doubts.", "r²SCAN": 0.4, "HSE06": 0.42, "dielectric-dependent r²SCAN hybrid": 0.41}, {"member": "30° Shockley partial (Sb core)", "note": "Its charge is −1 at the core and +1 in the perfect crystal. Its record lists doubts.", "r²SCAN": 0.71, "HSE06": 0.66, "dielectric-dependent r²SCAN hybrid": 0.75}], "agreement": {"margin": 0.03, "all methods": {"on_each_member's_sign": {"agree": 4, "disagree": 0}, "on_each_pair's_order": {"agree": 6, "disagree": 0}}, "HSE06 against r²SCAN": {"on_each_member's_sign": {"agree": 4, "disagree": 0}, "on_each_pair's_order": {"agree": 6, "disagree": 0}, "mean_difference": -0.0125, "mean_absolute_difference_as_percent_of_the_mean_size": 5.1, "mean_absolute_difference_in_changes_between_members_as_percent_of_their_mean_size": 16.3}, "dielectric-dependent r²SCAN hybrid against r²SCAN": {"on_each_member's_sign": {"agree": 4, "disagree": 0}, "on_each_pair's_order": {"agree": 6, "disagree": 0}, "mean_difference": 0.0275, "mean_absolute_difference_as_percent_of_the_mean_size": 4.3, "mean_absolute_difference_in_changes_between_members_as_percent_of_their_mean_size": 6.6}}}]}